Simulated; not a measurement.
{"formula": "Sr6Cu2In", "space_group": "Immm", "property": "relaxed structure and formation energy", "method": {"name": "r²SCAN", "program": "dft", "known_error": "On alloys and other crystals with few anions or none in our tests, it missed measured formation enthalpies by 0.05 eV per atom and volumes by 1.5% on average. Its competing phases and elements may have used any of our builds. Put on one zero, their energies agreed within 0.13 meV per atom in nine of ten, but about one magnetic run in fifty ended in another state."}, "notes": ["A learned potential took the relaxation's first steps, and DFT finished it. No distortion of lower symmetry was looked for, except any that an order of spins or orbitals brings, so the crystal may be unstable against one.", "The hull is built from a list of measured and predicted phases of these elements, in the same method. Most of those were relaxed by a learned potential and then loosely by DFT, which in a few left the potential's cell as it was.", "In our tests the cohesive energies of 22 transition metals missed by 0.4 eV per atom on average, and a compound carries its elements' errors in proportion.", "The states at the Fermi level are averaged over about 0.1 eV.", "A label such as Sr1 counts that element's sites, in the structure's order.", "The formation energy is relative to fcc Sr (ferromagnetic in r²SCAN, unlike the real metal; the moments lower that metal by about 8 meV per Sr atom), fcc Cu and tetragonal In.", "Our list of phases has no other structure of this formula, so none was compared."], "caution": "Some of these results are doubtful; see the notes after them.", "structure": {"cell": {"a": 10.451, "b": 11.037, "c": 11.485}, "sites": [["Sr", "8l", 0, 0.306, 0.2349], ["Sr", "8m", 0.1988, 0, 0.1749], ["Sr", "8n", 0.2857, 0.3177, 0], ["Cu", "4g", 0, 0.1146, 0], ["Cu", "4i", 0, 0, 0.3944], ["In", "2b", 0, 0.5, 0.5], ["In", "2d", 0.5, 0, 0.5]], "relaxed_in": "r²SCAN", "before_relaxation": {"source": "a calculated one from the Alexandria database", "space_group": "Immm", "cell": {"a": 10.528, "b": 10.872, "c": 11.597}, "sites": [["Sr", "8l", 0, 0.3058, 0.2374], ["Sr", "8m", 0.1976, 0, 0.1749], ["Sr", "8n", 0.2851, 0.3164, 0], ["Cu", "4g", 0, 0.1222, 0], ["Cu", "4i", 0, 0, 0.3916], ["In", "2b", 0, 0.5, 0.5], ["In", "2d", 0.5, 0, 0.5]]}}, "values": {"formation_energy_eV_per_atom": -0.125, "energy_above_hull_meV_per_atom": 62, "cohesive_energy_eV_per_atom": 2.45, "band_gap_eV": 0.0, "states_at_fermi_level_per_eV_per_atom": 0.75, "unenhanced_sommerfeld_coefficient_mJ_per_K2_per_mol_of_atoms": 1.77, "density_g_per_cm3": 3.85, "volume_Å3_per_atom": 36.8, "magnetic_order": "ferromagnetic", "kind_of_order_is_decided_in_this_method": false, "net_moment_μB_per_formula_unit": 0.42, "dimensions_of_bonding": 3, "is_polar": false, "nearest_neighbours_Å": {"Cu–Cu": 2.42, "Sr–Cu": 3.15, "Sr–In": 3.44}, "neighbours": {"Sr1": "2 Cu at 3.43 and 3.84 Å, 2 In at 3.44 and 3.72 Å and 9 Sr at 3.95 to 4.28 Å", "Sr2": "3 Cu (2 at 3.15 and 1 at 3.27 Å), 1 In at 3.73 Å and 10 Sr at 3.95 to 4.24 Å", "Sr3": "3 Cu (2 at 3.25 and 1 at 3.73 Å), 2 In at 3.60 and 4.16 Å and 9 Sr at 4.02 to 4.24 Å", "Cu1": "1 Cu at 2.53 Å and 8 Sr (4 at 3.15, 2 at 3.43 and 2 at 3.73 Å)", "Cu2": "1 Cu at 2.42 Å and 8 Sr (4 at 3.25, 2 at 3.27 and 2 at 3.84 Å)", "In1": "12 Sr (4 at 3.72, 4 at 3.73 and 4 at 4.16 Å) [icosahedron]", "In2": "8 Sr (4 at 3.44 and 4 at 3.60 Å) [cube]"}, "lowest_mixture_of_other_formulas": [{"formula": "SrCu", "space_group": "P6_3/mmc", "share_of_atoms": 0.444, "formation_energy_eV_per_atom": -0.076, "structure_is_from": "the Materials Project"}, {"formula": "Sr28In11", "space_group": "Imm2", "share_of_atoms": 0.394, "formation_energy_eV_per_atom": -0.388, "structure_is_from": "the Materials Project"}, {"formula": "Sr", "share_of_atoms": 0.162}], "energy_above_that_mixture_meV_per_atom": 62}, "notes_on_the_results": {"notes": ["The relaxed crystal is itself among the listed phases, one from Alexandria.", "The magnetic order is undecided, since no order with opposed spins was tried. DFT often gives a metal weak moments that the real one lacks, so this one's may not be real."]}, "run_times": {"relaxation_and_ground_state": ["The learned potential PET-MAD, first guess at the structure, which DFT may not use (18 atoms): 10 s on 4 vCPUs (AMD EPYC).", "r²SCAN single point, 2 runs (18 atoms): 51 s (72 k-points, light settings) and 2.5 min (16 k-points, spin-polarised) on 4 vCPUs (Intel Xeon).", "r²SCAN single point, 2 runs (18 atoms, 72 k-points, spin-polarised, light settings): 14 to 45 s each on 16 vCPUs (AMD EPYC).", "r²SCAN relaxation, 4 runs (18 atoms): from 17 s (72 k-points, 5 steps) to 2.4 min (72 k-points, spin-polarised, 5 steps) on 16 vCPUs, summing to 4.5 min.", "r²SCAN single point with band energies (18 atoms, 192 k-points, bands at 92 k-points, spin-polarised): 2.4 min on 16 vCPUs (Intel Xeon).", "Together these used 2.3 vCPU-hours."]}}